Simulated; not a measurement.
{"formula": "CaScGaS4", "space_group": "Imma", "property": "Bader charges", "method": {"name": "r²SCAN, with Bader's analysis of the density", "program": "our DFT code", "known_error": "In our tests on over 100 crystals, our DFT code's and VASP's mean charges of an element differed by 0.01 e in the median, and by about 0.3 e at most, in perchlorates, where our DFT code's match a calculation with all the electrons."}, "notes": ["A Bader charge is not an oxidation state: in a salt it's usually smaller, and in an alloy it also counts how the atoms share the space.", "Our own script averages the atoms' charges, and gives any maximum of the density on a bond between two like atoms of a non-metal or metalloid to those atoms."], "caution": "The crystal's structure or ground state is in some doubt; see the notes after the results.", "structure": {"cell": {"a": 7.451, "b": 7.67, "c": 10.722}, "sites": [["Ca", "4c", 0.25, 0.25, 0.25], ["Sc", "4a", 0, 0, 0], ["Ga", "4e", 0, 0.25, 0.6361], ["S", "8h", 0, 0.0093, 0.7601], ["S", "8i", 0.2426, 0.25, 0.9926]], "relaxed_in": "r²SCAN", "starting_structure": "a calculated one from the Alexandria database"}, "values": {"mean_charges_e": {"Ca": 1.49, "Sc": 1.89, "Ga": 1.39, "S": -1.19}, "mean_basin_volumes_Å3": {"Ca": 12.4, "Sc": 10.4, "Ga": 13.1, "S": 29.3}}, "ground_state": {"method": "r²SCAN", "program": "our DFT code", "energy_above_hull_meV_per_atom": 102, "magnetic_order": "none"}, "notes_on_the_results": {"notes": ["The remaining notes are on the crystal's structure and ground state.", "In r²SCAN, a gap as narrow as this crystal's is often half the real one, or less."]}, "run_times": {"this_property": ["Our DFT code, r²SCAN single point with Bader charges (14 atoms, 5×5×5 k-mesh): 20 s on 4 vCPUs (AMD EPYC)."]}}